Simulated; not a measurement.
{"formula": "C11H13CuNO6", "space_group": "P2_1", "property": "effective masses", "method": {"name": "r²SCAN+rVV10 without spin–orbit coupling or phonons, as the bare bands' conductivity masses, averaged over each edge's carriers at 300 K", "program": "The DFT code and BoltzTraP2 26.3.1"}, "notes": ["A carrier's mass is the harmonic mean over directions.", "The distance to the next band is the least at one k-point, among the states within 0.1 eV of the edge.", "A density-of-states mass is that of one band with both spins which would hold as many carriers.", "The moments are held in their order, which a real crystal may have lost at 300 K. Another order, even of nearly the same energy, can halve or double a heavy mass.", "Values are capped at 50 mₑ. A heavier mass is only rough, and the interpolation's noise can make it far too light.", "Coordinates of k are in the reciprocal axes of the conventional cell.", "The remaining notes are on the crystal's structure and ground state.", "r²SCAN binds monovalent Cu in oxides too weakly against divalent Cu and the metal, by about 0.1 eV for each Cu atom in our test against measurement. So it makes Cu₂O unstable against CuO and Cu, though the real one is stable.", "Without a U, the gap in r²SCAN+rVV10 of a compound with moments on an open d shell can be several times too narrow.", "r²SCAN+rVV10 can choose the wrong magnetic order, or give one to a crystal that really has none."], "caution": "Some of these results are doubtful; see the notes after them.", "structure": {"cell": {"a": 5.82, "b": 8.686, "c": 11.716, "beta": 93.78}, "sites": [["N", "2a", 0.1979, 0.0026, 0.259], ["H", "2a", -0.0054, 0.3767, 0.8695], ["H", "2a", 0.0069, 0.1378, 0.7734], ["H", "2a", 0.0049, 0.421, 0.3711], ["H", "2a", 0.0771, 0.6119, 0.0172], ["H", "2a", 0.2818, 0.7041, 0.2483], ["H", "2a", 0.2727, 0.0728, 0.0933], ["H", "2a", 0.3554, 0.2014, 0.2057], ["H", "2a", 0.3574, 0.9503, 0.2665], ["H", "2a", 0.325, 0.9896, 0.7332], ["H", "2a", 0.4337, 0.7679, 0.0604], ["H", "2a", 0.4473, 0.4571, 0.0813], ["H", "2a", 0.4993, 0.2208, 0.4876], ["H", "2a", 0.4312, 0.5771, 0.5806], ["Cu", "2a", 0.118, 0.0729, 0.4122], ["C", "2a", 0.0275, 0.8836, 0.2238], ["C", "2a", -0.0003, 0.7146, 0.8536], ["C", "2a", 0.0912, 0.7128, 0.398], ["C", "2a", 0.1038, 0.7241, 0.2692], ["C", "2a", 0.0712, 0.8221, 0.7739], ["C", "2a", 0.1332, 0.6955, 0.9557], ["C", "2a", 0.2178, 0.1255, 0.1719], ["C", "2a", 0.2045, 0.4222, 0.7301], ["C", "2a", 0.2711, 0.9086, 0.7968], ["C", "2a", 0.3315, 0.7822, 0.9803], ["C", "2a", 0.398, 0.8892, 0.9005], ["O", "2a", 0.0336, 0.1028, 0.5672], ["O", "2a", 0.0627, 0.3369, 0.3244], ["O", "2a", 0.193, 0.8091, 0.4615], ["O", "2a", 0.198, 0.5151, 0.6441], ["O", "2a", 0.3806, 0.3592, 0.7715], ["O", "2a", 0.4434, 0.1202, 0.4629]], "relaxed_in": "r²SCAN+rVV10", "starting_structure": "a measured one from the Crystallography Open Database"}, "values": {"electron_mass_mₑ": 15, "electron_masses_by_direction_mₑ": {"along a": 5.6, "along b": 46, "normal to the ab plane": "over 50"}, "electron_density_of_states_mass_mₑ": 5.8, "effective_density_of_conduction_states_at_300_K_per_cm3": 3.5e+20, "conduction_bottom_at": "Γ", "distance_to_the_next_conduction_band_of_its_spin_eV": 0.0, "distance_to_the_conduction_bottom_of_the_other_spin_eV": 2.0, "hole_mass_mₑ": 18, "hole_masses_by_direction_mₑ": {"at 27° from [101]": 12, "at 10° from [10−1]": 23, "along b": 26}, "hole_density_of_states_mass_mₑ": 11, "effective_density_of_valence_states_at_300_K_per_cm3": 9.6e+20, "valence_top_at": "zone-boundary point k = (0.5, 0, −0.5)", "distance_to_the_next_valence_band_of_its_spin_eV": 0.0, "distance_to_the_valence_top_of_the_other_spin_eV": 0.01}, "ground_state": {"method": "r²SCAN+rVV10", "program": "dft", "energy_above_hull_meV_per_atom": 179, "magnetic_order": "ferromagnetic", "kind_of_order_is_decided_in_this_method": false}, "notes_on_the_results": {"notes": ["Electrons, whose edge lies at Γ: 5.62 mₑ along a, 46.4 along b and 180 normal to the ab plane, with a harmonic mean of 14.6. Their density-of-states mass, that of one band with both spins which would hold as many carriers as all their valleys do, is 5.82 mₑ. At the edge's own wavevector, the next band of its spin lies 0.06 eV higher. Among the states within 0.1 eV of the edge, that vertical distance falls to zero. The other spin's edge lies about 2.00 eV higher.", "The gap of these bands, 1.75 eV, is well under HSE06's, 3.61, but HSE06 can overstate the gaps of such compounds, so either may be the nearer.", "The remaining notes are on the crystal's structure and ground state.", "The magnetic order is undecided, since the lowest states are too close to rank with confidence.", "The gap depends on the order: in r²SCAN+rVV10 and on the same k-points, another state, with opposed spins and no net moment, has a gap that is 0.08 eV wider."], "on_the_method": {"known_error": "We have no test on magnets or on bands as narrow as its electrons' and holes', whose masses depend strongly on the functional, and whose real carriers often hop as small polarons."}}, "run_times": {"this_property": ["r²SCAN+rVV10 single point with band energies, 4 runs (64 atoms, 72 k-points, spin-polarised): from 88 s (bands at 33 k-points) to 8.2 min (bands at 320 k-points) on 16 vCPUs (AMD EPYC), summing to 19 min.", "BoltzTraP2, band interpolation and Boltzmann transport (64 atoms, 10 bands, 149 irreducible k-points): 3 s on 4 vCPUs (AMD EPYC).", "Together these used 5.2 vCPU-hours."]}}